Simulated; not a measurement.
{"formula": "Ca2AgAl", "space_group": "P4/mmm", "property": "optical response and colour of a metal", "method": {"name": "r²SCAN", "program": "dft", "known_error": "In our tests on 21 metals, its reflectance near 633 nm missed the measured one by 4 percentage points in the median, but by 19 to 28 in copper, TiN and AuAl₂, and in an earlier test by 38 in VN."}, "notes": ["The spectrum is that of independent particles, without local fields or spin–orbit coupling. The free electrons' damping isn't calculated, but taken as 0.1 eV. The transitions between bands are smeared by 0.1 eV, and their lifetimes, which would smooth peaks and dips, are left out.", "A reflectance is a flat surface's at normal incidence, and the colour is that of its mirror reflection in daylight. They and ε are means over polarisations. The film is free-standing and has that mean ε, and the sunlight is AM1.5G. The sphere is far smaller than the wavelength, and a value for a range is a mean over photon energy. The dip is the lowest clear local minimum from 390 to 750 nm, and its place is only rough.", "r²SCAN puts the filled d bands of Ag too high, so any transitions from them begin too low, in a true metal by some tenths of an eV.", "The lowest plasmon is taken as the first energy at which ε₁ rises through zero with an ε₂ under 2, or under 5 if that zero is sharp. The strongest peak of energy loss can lie far higher. Over 8 eV ε₁ often grazes zero, so the plasmon can be many eV wide, and another zero could have counted. Its energy hasn't been tested against measurement."], "structure": {"cell": {"a": 3.581, "c": 7.916}, "sites": [["Ca", "2g", 0, 0, 0.2436], ["Ag", "1c", 0.5, 0.5, 0], ["Al", "1d", 0.5, 0.5, 0.5]], "relaxed_in": "r²SCAN", "starting_structure": "a calculated one from the Alexandria database"}, "values": {"unscreened_plasma_energy_of_free_electrons_eV": 5.37, "least_unscreened_plasma_energy_over_polarisations_eV": 4.81, "polarisation_of_plasmon_and_onset": "across c", "lowest_plasmon_eV": 10.6, "interband_onset_eV": null, "reflectance_percent": {"450 nm": 44, "550 nm": 53, "633 nm": 61, "650 nm": 64}, "permittivity_at_633_nm": {"ε1": -6.6, "ε2": 7.7}, "dip_in_reflectance": {"wavelength_nm": 450, "reflectance_percent": 44}, "interband_ε2": {"0.5 eV": 62, "0.75 eV": 37, "1 eV": 18, "1.25 eV": 10, "1.5 eV": 9.0, "2 eV": 7.3, "3 eV": 8.9, "5 eV": 3.1}, "plasmonic_quality_−ε1/ε2_at_633_nm": 0.86, "colour_CIELAB": {"L*": 78, "a*": 3, "b*": 8, "C*": 9}, "sunlight_absorbed_by_an_opaque_piece_percent": 33, "daylight_through_a_10_nm_film_percent": 46, "width_of_hyperbolic_range_eV": 0.0, "absorption_of_a_small_sphere_in_water_um2_per_um3": {"400 to 700 nm": 32, "700 to 1350 nm": 6.3}, "mean_interband_ε2_from_800_to_2500_nm": 25}, "ground_state": {"method": "r²SCAN", "program": "dft", "energy_above_hull_meV_per_atom": 70, "magnetic_order": "none"}, "notes_on_the_results": {"notes": ["The free electrons' plasma energy is 5.37 eV (5.6 across c and 4.8 along c). The plasmon is given for light polarised across c, where the crystal conducts best. With the transitions between bands, the lowest plasmon lies at 10.60 eV, where that polarisation's ε₁ rises through zero and ε₂, with the free electrons' part, is 0.37.", "Up to 8 eV, the mean ε₂ of the transitions between bands has local peaks of 5.0 at 4.3 eV and 2.9 at 7.4 eV. For light polarised across c, the ε₂ of the transitions between bands is already over 1 at 0.3 eV, the lowest energy that is looked at, so no onset is given. A clear window, in which it stays under 1 just above the plasmon, is looked for only where the plasmon lies under 5 eV.", "At 633 nm, depending on the polarisation, it reflects 59% across c and 64% along c, a contrast of 5 points.", "Between 0.5 and 5 eV, a small sphere of it in water absorbs with its most prominent peak at 3.96 eV, where its cross-section for each volume is 105 μm² per μm³ and ε is −2.7 + 3.3i for the polarisation that absorbs most. The sphere's plasmon needs ε₁ near −3.5 and a small ε₂.", "From 5.36 eV to 6.00 eV, ε₁ is negative for one polarisation and positive for another. But to count as hyperbolic it has to be larger in size than ε₂ in both, and no such range is 0.05 eV wide. Within that stretch it comes nearest at 5.76 eV, where ε is −1.0 + 2.8i across c and 0.30 + 3.2i along c."]}, "run_times": {"this_property": ["r²SCAN single point with independent-particle optics (4 atoms, 576 k-points, 61 bands, k·p interpolation between the k-points): 55 s on 4 vCPUs (Intel Xeon)."]}}